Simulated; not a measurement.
{"formula": "C20H28N2O10", "space_group": "P-1", "property": "spin–orbit splittings at the band edges", "method": {"name": "r²SCAN with spin–orbit coupling", "program": "dft", "known_error": "In our tests on 11 semiconductors with no atom heavier than tellurium, r²SCAN's split-off energies were typically 5% under the measured ones (in Carrier and Wei, arXiv:cond-mat/0403409), while its gaps are usually too narrow, and its spin splittings have had only one test against measurement (Sakano et al., arXiv:1205.3005)."}, "notes": ["The bands, and so the gap, were made self-consistent with spin–orbit coupling, with no atom moved.", "The crystal has an inversion, which with time reversal keeps every level twofold, so no band's spins are split.", "Coordinates of k are in the reciprocal axes of the conventional cell.", "The remaining notes are on the crystal's structure and ground state.", "In a crystal of molecules, the gap in r²SCAN+rVV10 was typically 35 to 45% narrower than by G₀W₀ in our tests."], "values": {"r²SCAN_gap_without_the_coupling_eV": 3.69, "r²SCAN_gap_with_the_coupling_eV": 3.68, "valence_top_at": "zone-boundary point k = (0, 0.5, 0)", "conduction_bottom_at": "near k = (−0.46, 0.58, 0.08)", "valence_spin_splitting_meV": 0, "valence_spin_splitting_coefficient_α_eV_Å": 0, "conduction_spin_splitting_meV": 0, "conduction_spin_splitting_coefficient_α_eV_Å": 0}, "structure": {"cell": {"a": 5.193, "b": 9.463, "c": 11.692, "alpha": 115.98, "beta": 93.26, "gamma": 99.71}, "sites": [["C", "2i", 0.0537, 0.1247, 0.2887], ["C", "2i", 0.0537, 0.9918, 0.5582], ["C", "2i", 0.0672, 0.7939, 0.0094], ["C", "2i", 0.0826, 0.7357, 0.107], ["C", "2i", 0.0975, 0.6029, 0.2782], ["C", "2i", 0.1352, 0.4337, 0.8052], ["C", "2i", 0.1403, 0.3671, 0.8893], ["C", "2i", 0.143, 0.1212, 0.4118], ["C", "2i", 0.3129, 0.7742, 0.1925], ["C", "2i", 0.3193, 0.709, 0.2776], ["H", "2i", 0.063, 0.5173, 0.6349], ["H", "2i", 0.1034, 0.1099, 0.6427], ["H", "2i", 0.1772, 0.2456, 0.4885], ["H", "2i", 0.1869, 0.1874, 0.159], ["H", "2i", 0.2373, 0.9482, 0.542], ["H", "2i", 0.2756, 0.8816, 0.9046], ["H", "2i", 0.3087, 0.5146, 0.8042], ["H", "2i", 0.3175, 0.3966, 0.9559], ["H", "2i", 0.3358, 0.0883, 0.4049], ["H", "2i", 0.3088, 0.5768, 0.5151], ["H", "2i", 0.464, 0.6679, 0.6553], ["H", "2i", 0.4677, 0.831, 1.003], ["H", "2i", 0.4866, 0.8586, 0.1956], ["H", "2i", 0.4957, 0.7383, 0.3446], ["O", "2i", 0.1158, 0.5393, 0.3602], ["O", "2i", 0.1549, 0.2072, 0.0407], ["O", "2i", 0.1756, 0.9199, 0.7637], ["O", "2i", 0.2497, 0.1824, 0.2428], ["O", "2i", 0.3284, 0.5741, 0.5973], ["N", "2i", 0.2898, 0.8445, 0.9742]], "relaxed_in": "r²SCAN+rVV10", "starting_structure": "a measured one from the Crystallography Open Database"}, "ground_state": {"method": "r²SCAN+rVV10", "program": "dft", "energy_above_hull_meV_per_atom": 122, "magnetic_order": "none"}, "notes_on_the_results": {"notes": ["Without the coupling, neither edge is a threefold level that lies clear of the other bands, so no split-off energy is given.", "The remaining notes are on the crystal's structure and ground state.", "Its volume ends 7% smaller and its cell's b ends 6% shorter than in the measured structure from which it began. The calculation leaves out thermal and zero-point expansion."]}, "run_times": {"this_property": ["r²SCAN single point, 2 runs (60 atoms): 6 s (24 k-points) and 18 s (84 k-points) on 16 vCPUs (AMD EPYC).", "r²SCAN single point with band energies, 2 runs (60 atoms, 24 k-points): 13 s (bands at 30 k-points) and 20 s (bands at 69 k-points) on 16 vCPUs.", "r²SCAN+SOC single point with band energies (60 atoms, 24 k-points, with a search for the band edges over many further k-points): 29 s on 16 vCPUs (AMD EPYC).", "Together these used 23 vCPU-minutes."]}}